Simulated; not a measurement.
{"formula": "Y2PtSi3", "space_group": "Fmmm", "property": "Bader charges", "method": {"name": "r²SCAN, with Bader's analysis of the density", "program": "our DFT code", "known_error": "In our tests on over 100 crystals, our DFT code's and VASP's mean charges of an element differed by 0.01 e in the median, and by about 0.3 e at most, in perchlorates, where our DFT code's match a calculation with all the electrons."}, "notes": ["Sites are numbered by element in the order of the structure's list, and are given only where an element's atoms differ by 0.05 e or more.", "A Bader charge is not an oxidation state: in a salt it's usually smaller, and in an alloy it also counts how the atoms share the space.", "Our own script averages the atoms' charges, and gives any maximum of the density on a bond between two like atoms of a non-metal or metalloid to those atoms.", "Electrons between the atoms, as in an electride, count as an atom's unless the density has a maximum there.", "The values leave out spin–orbit coupling."], "structure": {"cell": {"a": 8.089, "b": 8.248, "c": 14.034}, "sites": [["Y", "8f", 0.25, 0.25, 0.25], ["Y", "8h", 0, 0.2463, 0], ["Pt", "8i", 0, 0, 0.3331], ["Si", "8i", 0, 0, 0.1659], ["Si", "16n", 0.2499, 0, 0.0831]], "relaxed_in": "r²SCAN", "starting_structure": "a calculated one from the Alexandria database"}, "values": {"mean_charges_e": {"Y": 1.75, "Pt": -2.27, "Si": -0.41}, "charges_of_unlike_sites_e": {"Y1": 1.79, "Y2": 1.71}, "mean_basin_volumes_Å3": {"Y": 15.3, "Pt": 28.2, "Si": 19.4}}, "ground_state": {"method": "r²SCAN", "program": "our DFT code", "energy_above_hull_meV_per_atom": 0, "magnetic_order": "none"}, "run_times": {"this_property": ["Our DFT code, r²SCAN single point with Bader charges (12 atoms, 400 k-points): 12 s on 16 vCPUs (AMD EPYC)."]}}